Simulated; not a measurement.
{"formula": "Zn2VO3(PO4)", "space_group": "Cm", "property": "band gap under pressure", "method": {"name": "r²SCAN, from cells of slightly less and more volume with the shape and atoms relaxed, at 0 K", "program": "dft", "known_error": "In our tests of r²SCAN on nine mostly stiff crystals without moments, the gap's dE/d ln V was on average 1.0 eV from the measured one and its dE/dP 7 meV per GPa, though a soft crystal's error per GPa can be many times that."}, "notes": ["The remaining notes are on the crystal's structure and ground state.", "In our tests on thirteen oxides of pentavalent V, the gap in r²SCAN was from 13% narrower than the measured one to 30% wider, and more often wider."], "caution": "Some of these results are doubtful; see the notes after them.", "structure": {"cell": {"a": 6.43, "b": 8.359, "c": 4.78, "beta": 104.33}, "sites": [["Zn", "4b", 0, 0.1913, 0], ["V", "2a", 0.2612, 0, 0.596], ["P", "2a", 0.7231, 0, 0.4063], ["O", "2a", 0.1135, 0, 0.2444], ["O", "2a", 0.5249, 0, 0.5378], ["O", "2a", 0.9164, 0, 0.6752], ["O", "4b", 0.221, 0.3487, 0.2261], ["O", "4b", 0.2645, 0.1706, 0.7902]], "relaxed_in": "r²SCAN", "starting_structure": "a calculated one from the Open Quantum Materials Database"}, "values": {"gap_slope_with_pressure_meV_per_GPa": null, "gap_slope_with_log_volume_eV": null, "least_direct_gap_slope_with_log_volume_eV": null, "hydrostatic_bulk_modulus_GPa": null}, "ground_state": {"method": "r²SCAN", "program": "dft", "energy_above_hull_meV_per_atom": 6, "band_gap_eV": 2.65, "magnetic_order": "none"}, "notes_on_the_results": {"notes": ["Under pressure the cell's shape doesn't follow smoothly, so the numbers that follow may be far off, and don't count as results. With 2% less and more volume (steps of 0.02 in ln V), and the shape and atoms relaxed, the pressure changes by +2.53 and −1.95 GPa, which is a bulk modulus of 112 GPa. Each 1% of volume changes a by 0.59%, b by 0.28% and c by 0.29%, and the angles too. The r²SCAN gap changes by −16 meV when squeezed and by +15 meV when stretched, so dE/d ln V is 0.78 eV and dE/dP is −6.9 meV per GPa. The least direct gap changes by −34 meV when squeezed and by +36 meV when stretched, so its dE/d ln V is 1.75 eV and its dE/dP is −15.7 meV per GPa."]}, "run_times": {"this_property": ["r²SCAN relaxation in a fixed cell, 9 runs (11 atoms, 324 k-points): from 14 s (2 steps) to 39 s (6 steps) on 16 vCPUs (Intel Xeon), summing to 4.5 min.", "r²SCAN single point with band energies, 3 runs (11 atoms, 80 k-points): from 30 s (bands at 68 k-points) to 31 s (bands at 77 k-points) on 4 vCPUs (Intel Xeon), summing to 92 s.", "Together these used 78 vCPU-minutes."]}}